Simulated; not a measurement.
{"formula": "FeGe", "space_group": "I4/mmm", "property": "magnetocrystalline anisotropy and orbital moments", "method": {"name": "r²SCAN with spin–orbit coupling, in the projected form, by second variation, summed by tetrahedra", "program": "dft", "known_error": "On 20 ferromagnetic metals in our tests, given their measured structures and orders, it had the measured easy direction for 16 and the anisotropy constant within a factor of two for 10, but another order can reverse its sign. r²SCAN has no unique form for spins that can tilt. On 60 random magnets with small cells, in the DFT code but with smearing, older PAW data and coarser k-meshes, the spin–orbit part in its multicollinear form, which we trust less, differed from the projected form's by a median of 21%, and had the other sign for 6. In the projected form, second variation came within 10% of self-consistent runs for 56 of the 58 of those that had both."}, "notes": ["The anisotropy is for 0 K, and includes the dipolar energy. We haven't tested the orbital moments against measurements.", "The remaining notes are on the crystal's structure and ground state.", "r²SCAN puts the magnetic metals Cr, Fe and Co too low in energy beside many of their compounds, so one that has been made can seem unstable, most of all where that element is among its competing phases.", "r²SCAN can give a metal moments that are too large, or that the real one lacks, and can choose the wrong order."], "caution": "The crystal's structure or ground state is in some doubt; see the notes after the results.", "values": {"anisotropy_constant_MJ_per_m3": -0.8, "anisotropy_energy_meV_per_magnetic_atom": -0.15, "easy_plane_at_right_angles_to": "c", "direction_is_clear_of_the_k_point_error": true, "field_that_turns_it_out_of_the_plane_T": 2.1, "spin_magnetisation_T": 0.95, "orbital_moments_μB": {"spins along c": {"Fe": 0.049}, "spins along a": {"Fe": 0.06}}}, "measured": ["Measured on FeGe (cubic B20, P213): saturation moment per atom 0.5 μB.", "Measured on FeGe (B20, P213): saturation moment per atom 0.5 μB (bulk, field-saturated helimagnet)."], "structure": {"cell": {"a": 2.994, "c": 12.989}, "sites": [["Fe", "4e", 0, 0, 0.1976], ["Ge", "4e", 0, 0, 0.4037]], "relaxed_in": "r²SCAN", "starting_structure": "a calculated one from the Alexandria database"}, "ground_state": {"method": "r²SCAN", "program": "dft", "energy_above_hull_meV_per_atom": 102, "magnetic_order": "ferromagnetic", "kind_of_order_is_decided_in_this_method": false}, "notes_on_the_results": {"notes": ["Spin–orbit coupling is added to the collinear state by second variation. In r²SCAN the spin moments within atomic spheres are Fe 2.53, Ge −0.06 μB.", "The spins lie in the plane at right angles to c. Along c they cost 0.145 meV per magnetic atom more, so K = −0.80 MJ/m³, to within about 0.03 from the k-points and how they are summed.", "In meV per magnetic atom, the energy along a less that along c is made of −0.090 from spin–orbit coupling in second variation with smearing, +0.001 from removing the smearing and −0.057 from the dipolar fields between the atoms (without a sample's shape). Half the change in each element's spin–orbit energy is Fe −0.094, Ge +0.004. That splits what two elements cause together equally between them, and would add up to the first part if second order were exact.", "Orbital moments are means over a site's atoms, projected on orthogonalised (Löwdin) atomic orbitals, in second variation, and positive where parallel to the atom's spin.", "As a magnet it has no easy axis, and so no magnetic hardness.", "The dipolar part is summed over the spin density of the run without spin–orbit coupling. It leaves out each atom's field on itself, taking an atom to be all the points that lie nearest to it. With touching spheres as the atoms, it would be −0.055 meV per magnetic atom, in place of −0.057.", "In its projected form, r²SCAN sees the spin density only along the direction that is being tested, so a tilt of the spins away from that direction has no exchange field.", "The finest k-mesh has 5,400 points. The directions' energies are summed on it by tetrahedra, which have no smearing but converge more slowly with the k-mesh. The density, the spin and orbital moments and the elements' shares have a Gaussian smearing of 0.1 eV. The PAW data and the cutoff, of 561 eV, are the defaults of the DFT code.", "The remaining notes are on the crystal's structure and ground state.", "Another structure of this formula, one from the Materials Project in space group P6/mmm, lies 43 meV per atom below the crystal.", "The magnetic order is undecided, since the lowest states are too close to rank with confidence."]}, "run_times": {"this_property": ["r²SCAN single point (4 atoms, 675 k-points, spin-polarised): 12 s on 4 vCPUs (Intel Xeon).", "NumPy and SciPy, dipolar sum over the spin density: 2 s on 4 vCPUs (Intel Xeon).", "r²SCAN single point with force-theorem magnetic anisotropy, continued from the converged state (4 atoms, 675 k-points, 5,400-point k-mesh for the non-self-consistent bands, spin-polarised): 83 s on 4 vCPUs (Intel Xeon).", "Together these used 6.5 vCPU-minutes."]}}